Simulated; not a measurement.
{"material": "amorphous SiO₂/largely crystalline HfO₂ with an oxide layer of 50% Nb and 50% Zr, at 10.9×10¹⁴ cations/cm²", "family": "thinner and thicker dipole layers between amorphous silica and largely crystalline hafnia", "design": {"dopant": "Zr", "codopant": "Nb", "share": 50, "cations": 12}, "added_cations_1e14_per_cm2": {"Nb": 5.44, "Zr": 5.44}, "method": "Learned potentials made this structure. NEP89 quenched the two films, and PET-MAD relaxed them, and then, with every mass set to 25 u, melted the middle of the stack at 5000 K, held it at 3200 K for 4.5 ps, cooled it to 1400 K in 9 ps and then to 100 K, and relaxed it. r²SCAN at 500 eV (PAW, Γ point, dipole correction) then relaxed it for up to 12 steps, towards 0.12 eV/Å. Atoms tagged 0 stayed where the potentials put them, and those tagged 2 moved as one body. The undoped stacks' and crystalline oxides' values were calculated beforehand in the DFT code, with the same PAW files. A threshold shift is the vacuum step of a blank, which is the same stack with a layer of HfO₂, less this stack's. The blank's layer has as many cations as this one. What HSE06 adds to the blank is taken from a blank with eight. No cell was tested for whether bonds still join the silica to the hafnia.", "check_against_measurements": "At this dose the method failed its check. With La, Al and Y, mean shifts from the blank were 0.37 V off, where predicting no shift gives 0.29, though the three came out in the measured order. From the stack with no layer, which wasn't the check's zero, they were 0.20 V off. The measured values were interpolated or scaled from other doses, and the other elements and quantities are unchecked at this one. No measured shift was compared for Nb. No measured shift was compared for Zr.", "limits": "There is no silicon channel, gate metal or fixed charge, and the layer was put at the interface by hand. The potentials have no explicit long-range electrostatics. PET-MAD's energies favour large dipoles more than r²SCAN's do, so it probably exaggerates differences between layers. The slab's free faces can set its gap. The melt's height is fixed by an assumed volume for each oxide, which the added thickness mostly repeats.", "note": "This is one small glass. Its step scatters from glass to glass by 0.6 to 1.2 V, depending on the layer, so only the mean of many is a prediction. A state's shares are as the DFT code divides it among the atoms, and another division would give other shares.", "zero_of_the_shifts": "The blank only adds HfO₂ to HfO₂, which should shift nothing, yet its vacuum step lies 0.41 ± 0.05 V from that of the stack with no layer, for an unknown cause. So the zero of these shifts is unsure by about that much, and those from the blank were mostly more negative than the measured ones. This layer's mean shift is negative from the blank and positive from the stack with no layer, so the calculation doesn't show which way it moves a threshold.", "threshold_shift_of_all_cells_V": {"mean": -0.252, "standard_error": 0.07, "cells": 127, "mean_from_the_stack_with_no_layer": 0.148}, "r2SCAN": {"vacuum_step_hafnia_less_silica_eV": -0.742, "slab_gap_eV": 3.231, "highest_filled_state_shares": {"O": 0.95, "Si": 0.0, "Hf": 0.05, "Zr": 0.0, "Nb": 0.0}, "lowest_empty_state_shares": {"O": 0.35, "Si": 0.0, "Hf": 0.03, "Zr": 0.03, "Nb": 0.59}, "threshold_shift_V": -1.303, "largest_force_left_eV_per_angstrom": 0.065, "dopants": {"Nb": {"effective_coordination_number": 4.82, "oxygen_bond_angstrom": 1.93, "share_of_its_oxygens_on_Si": 0.07, "share_of_its_oxygens_on_Hf": 0.48}, "Zr": {"effective_coordination_number": 5.15, "oxygen_bond_angstrom": 2.088, "share_of_its_oxygens_on_Si": 0.35, "share_of_its_oxygens_on_Hf": 0.23}}, "Si_O_Si_bridges": 43, "oxygens_on_one_Si": 10, "O_O_bonds": 0}, "structure_from_the_learned_potentials": {"cell_angstrom": [10.5, 10.5, 31.0], "elements": "O O O O Si O O Si O O O Si O O Si O O Si O O O O O O O O O O Si O Si O Si O O Si O Si O O O O Si O Si O O Si O O Si Si Si O O Si O O O O O Si Si O Si Si O Si Si Si O O O O O O O O O O Hf Hf Hf Hf Hf O Hf O O Hf Hf O O O O O O O O Hf O O O Hf Hf O Hf O O Hf Hf O Hf O O Hf O O O O O O Hf O O Hf Hf Hf O O Hf Hf Hf O Hf O O O O O O O O O O O Zr O Zr Nb O Nb Nb O Zr O O O O O O Zr O O O Nb O O O O Zr Nb O O O O Zr O O O O O Nb", "tags": "010000101011000010001100101101100111011101101010101010001111111000110110212121212221211122121222221122121221111222212111122112112111222211111221111111111111111111111111111111111111111", "positions_angstrom": [[1.927, 1.31, 7.703], [7.663, 10.152, 12.818], [3.949, 4.829, 5.931], [0.362, 1.265, 5.582], [1.901, 1.433, 6.07], [4.692, 8.739, 5.447], [6.765, 7.245, 11.575], [2.369, 4.428, 6.061], [2.245, 2.137, 14.952], [0.579, 6.617, 7.505], [0.849, 5.675, 11.997], [5.581, 6.941, 12.663], [9.398, 4.539, 7.282], [5.057, 4.369, 8.132], [8.849, 8.543, 6.127], [2.846, 0.21, 5.555], [5.752, 5.424, 13.179], [0.757, 1.27, 8.819], [10.086, 7.746, 5.406], [2.122, 8.178, 5.926], [7.735, 2.807, 13.396], [8.65, 5.353, 11.647], [7.41, 8.107, 5.494], [7.438, 3.297, 8.508], [3.931, 1.73, 10.57], [5.612, 6.641, 6.741], [4.612, 7.911, 9.526], [0.203, 9.429, 9.527], [5.364, 5.053, 6.701], [10.168, 3.551, 12.746], [3.966, 3.242, 11.136], [6.166, 9.104, 7.565], [8.04, 3.655, 7.031], [2.63, 4.033, 10.714], [0.34, 4.905, 9.61], [9.217, 8.77, 9.296], [9.86, 1.13, 8.014], [9.19, 2.291, 12.949], [4.777, 10.447, 12.434], [1.098, 1.078, 10.321], [2.357, 2.89, 5.508], [8.184, 9.866, 10.042], [7.848, 6.414, 10.725], [6.804, 4.389, 6.22], [1.593, 5.279, 10.619], [1.598, 4.3, 7.517], [4.119, 7.187, 11.96], [5.981, 8.136, 6.258], [6.592, 1.296, 11.133], [1.528, 5.65, 5.307], [5.089, 0.683, 11.016], [9.491, 1.085, 6.427], [6.257, 4.225, 9.248], [8.904, 10.156, 5.976], [3.611, 9.394, 7.753], [0.962, 7.053, 5.988], [5.422, 3.84, 10.594], [10.492, 9.283, 12.105], [8.97, 7.38, 10.092], [9.119, 1.41, 11.573], [7.058, 5.596, 9.56], [7.909, 0.339, 11.339], [3.399, 7.699, 10.593], [8.875, 8.168, 7.701], [4.966, 9.235, 8.644], [0.256, 5.11, 8.02], [2.426, 6.52, 10.046], [9.937, 5.142, 12.605], [3.306, 9.262, 6.154], [1.161, 9.96, 11.104], [5.27, 10.374, 9.657], [8.444, 2.309, 6.207], [2.58, 6.64, 25.631], [9.59, 2.661, 21.781], [2.576, 1.391, 25.634], [0.036, 3.599, 15.607], [6.078, 9.08, 25.69], [9.638, 10.483, 22.058], [4.325, 1.43, 23.68], [0.817, 0.432, 19.795], [9.579, 5.269, 24.16], [4.329, 2.684, 25.264], [0.83, 7.932, 25.262], [8.233, 10.045, 17.492], [7.827, 7.933, 25.261], [6.842, 8.018, 21.061], [0.903, 6.78, 21.571], [9.652, 5.378, 22.008], [7.828, 1.433, 23.679], [0.829, 2.682, 25.262], [10.012, 4.076, 20.388], [2.579, 9.081, 25.693], [8.739, 8.152, 17.176], [0.83, 4.154, 23.874], [0.824, 1.432, 23.678], [2.579, 3.832, 25.691], [9.577, 6.637, 25.632], [7.826, 6.683, 23.677], [4.188, 9.468, 20.449], [8.16, 9.736, 20.911], [6.077, 6.64, 25.632], [9.579, 3.828, 25.685], [9.606, 3.933, 18.354], [2.581, 0.019, 24.165], [9.924, 7.571, 18.846], [6.078, 1.391, 25.634], [6.078, 5.269, 24.161], [1.245, 3.01, 20.311], [3.49, 1.25, 19.788], [2.754, 2.696, 18.728], [4.343, 4.832, 21.352], [7.828, 9.406, 23.874], [6.078, 0.02, 24.164], [9.579, 9.077, 25.685], [6.079, 3.831, 25.688], [7.482, 2.369, 21.621], [4.326, 6.681, 23.675], [2.507, 0.467, 22.079], [6.263, 0.23, 21.998], [3.827, 4.206, 19.54], [6.138, 5.426, 22.039], [4.328, 4.154, 23.874], [4.328, 7.931, 25.262], [5.862, 3.656, 15.57], [1.148, 2.299, 17.502], [7.829, 2.684, 25.262], [0.656, 1.318, 21.516], [7.88, 6.228, 21.275], [4.328, 9.404, 23.875], [2.512, 5.39, 22.016], [2.243, 9.694, 19.465], [4.414, 0.953, 21.52], [9.58, 0.019, 24.162], [0.832, 9.405, 23.875], [2.579, 5.269, 24.161], [7.828, 4.156, 23.873], [5.333, 2.818, 21.47], [1.101, 8.464, 18.174], [4.213, 2.146, 17.34], [9.471, 7.729, 21.037], [7.937, 1.154, 20.253], [9.579, 1.387, 25.634], [0.828, 6.68, 23.677], [7.864, 4.084, 20.478], [5.553, 5.105, 17.747], [0.482, 5.866, 19.79], [6.086, 9.886, 14.171], [9.62, 5.917, 13.989], [7.543, 4.647, 17.901], [4.024, 5.945, 18.215], [0.011, 6.246, 17.051], [0.511, 4.45, 17.163], [9.258, 7.026, 15.502], [3.131, 6.913, 16.831], [10.104, 9.643, 13.995], [9.188, 9.468, 19.227], [6.694, 0.077, 16.169], [8.123, 5.608, 16.31], [5.774, 7.991, 13.868], [9.878, 1.304, 14.078], [1.789, 8.262, 20.824], [3.142, 0.653, 13.857], [2.34, 4.598, 17.653], [3.822, 9.584, 14.916], [0.425, 8.047, 15.178], [0.642, 1.662, 15.773], [3.059, 9.942, 17.633], [1.31, 10.358, 15.097], [4.118, 3.051, 12.729], [2.478, 9.024, 10.73], [2.376, 8.736, 16.307], [5.505, 8.42, 19.686], [7.152, 2.592, 17.579], [9.704, 0.481, 16.591], [8.157, 6.241, 19.21], [4.429, 6.529, 20.11], [5.894, 3.51, 13.627], [1.898, 0.26, 12.427], [6.684, 9.709, 19.026], [5.13, 7.661, 18.064], [5.276, 1.406, 14.519], [8.471, 8.528, 14.662], [5.774, 1.978, 16.434]]}, "structure_after_r2SCAN": {"cell_angstrom": [10.5, 10.5, 31.0], "elements": "O O O O Si O O Si O O O Si O O Si O O Si O O O O O O O O O O Si O Si O Si O O Si O Si O O O O Si O Si O O Si O O Si Si Si O O Si O O O O O Si Si O Si Si O Si Si Si O O O O O O O O O O Hf Hf Hf Hf Hf O Hf O O Hf Hf O O O O O O O O Hf O O O Hf Hf O Hf O O Hf Hf O Hf O O Hf O O O O O O Hf O O Hf Hf Hf O O Hf Hf Hf O Hf O O O O O O O O O O O Zr O Zr Nb O Nb Nb O Zr O O O O O O Zr O O O Nb O O O O Zr Nb O O O O Zr O O O O O Nb", "tags": "010000101011000010001100101101100111011101101010101010001111111000110110212121212221211122121222221122121221111222212111122112112111222211111221111111111111111111111111111111111111111", "positions_angstrom": [[1.927, 1.31, 7.703], [7.532, 10.295, 12.592], [3.949, 4.829, 5.931], [0.362, 1.265, 5.582], [1.901, 1.433, 6.07], [4.692, 8.739, 5.447], [6.752, 7.34, 11.461], [2.369, 4.428, 6.061], [2.357, 2.471, 14.655], [0.579, 6.617, 7.505], [0.895, 5.814, 11.948], [5.612, 7.094, 12.611], [9.398, 4.539, 7.282], [5.057, 4.369, 8.132], [8.849, 8.543, 6.127], [2.846, 0.21, 5.555], [5.72, 5.556, 13.077], [0.757, 1.27, 8.819], [10.086, 7.746, 5.406], [2.122, 8.178, 5.926], [7.813, 2.89, 13.247], [8.664, 5.473, 11.621], [7.41, 8.107, 5.494], [7.438, 3.297, 8.508], [3.997, 1.894, 10.349], [5.612, 6.641, 6.741], [4.652, 7.912, 9.514], [0.263, 9.556, 9.358], [5.364, 5.053, 6.701], [10.222, 3.676, 12.624], [3.991, 3.353, 11.036], [6.166, 9.104, 7.565], [8.04, 3.655, 7.031], [2.659, 4.154, 10.66], [0.351, 4.95, 9.609], [9.259, 8.851, 9.235], [9.86, 1.13, 8.014], [9.276, 2.386, 12.823], [4.786, 10.702, 12.297], [1.175, 1.142, 10.318], [2.357, 2.89, 5.508], [8.235, 9.984, 9.901], [7.876, 6.515, 10.666], [6.804, 4.389, 6.22], [1.612, 5.386, 10.578], [1.598, 4.3, 7.517], [4.116, 7.369, 11.976], [5.981, 8.136, 6.258], [6.645, 1.479, 10.886], [1.528, 5.65, 5.307], [5.141, 0.856, 10.862], [9.491, 1.085, 6.427], [6.298, 4.286, 9.229], [8.904, 10.156, 5.976], [3.611, 9.394, 7.753], [0.962, 7.053, 5.988], [5.468, 3.988, 10.608], [10.496, 9.296, 11.867], [9.018, 7.489, 10.079], [9.172, 1.494, 11.452], [7.133, 5.651, 9.487], [7.922, 0.475, 11.173], [3.425, 7.79, 10.572], [8.875, 8.168, 7.701], [4.966, 9.235, 8.644], [0.256, 5.11, 8.02], [2.437, 6.632, 10.01], [9.982, 5.273, 12.542], [3.306, 9.262, 6.154], [1.202, 10.012, 11.001], [5.279, 10.402, 9.611], [8.444, 2.309, 6.207], [2.95, 7.036, 25.407], [9.931, 3.039, 21.56], [2.946, 1.787, 25.41], [0.252, 3.93, 15.44], [6.448, 9.476, 25.465], [10.005, 10.869, 21.837], [4.695, 1.826, 23.455], [1.187, 0.83, 19.567], [9.948, 5.665, 23.935], [4.698, 3.079, 25.04], [1.199, 8.328, 25.037], [8.473, 10.396, 17.324], [8.197, 8.329, 25.037], [7.199, 8.398, 20.867], [1.268, 7.156, 21.353], [10.009, 5.757, 21.792], [8.197, 1.829, 23.455], [1.198, 3.078, 25.038], [10.369, 4.459, 20.183], [2.948, 9.477, 25.469], [9.073, 8.536, 16.957], [1.2, 4.55, 23.649], [1.194, 1.828, 23.453], [2.948, 4.228, 25.467], [9.947, 7.033, 25.407], [8.195, 7.078, 23.452], [4.559, 9.831, 20.295], [8.517, 10.107, 20.721], [6.446, 7.035, 25.407], [9.948, 4.224, 25.46], [9.964, 4.292, 18.167], [2.95, 0.415, 23.94], [10.246, 7.946, 18.638], [6.448, 1.786, 25.41], [6.448, 5.665, 23.936], [1.599, 3.398, 20.13], [3.839, 1.616, 19.58], [3.058, 3.071, 18.545], [4.707, 5.201, 21.149], [8.198, 9.802, 23.649], [6.448, 0.415, 23.94], [9.948, 9.473, 25.461], [6.448, 4.227, 25.464], [7.84, 2.731, 21.392], [4.696, 7.076, 23.45], [2.866, 0.842, 21.849], [6.646, 0.626, 21.779], [4.15, 4.587, 19.342], [6.513, 5.783, 21.82], [4.698, 4.55, 23.65], [4.698, 8.327, 25.037], [6.114, 3.893, 15.348], [1.48, 2.664, 17.289], [8.198, 3.079, 25.038], [1.013, 1.704, 21.295], [8.235, 6.618, 21.077], [4.698, 9.8, 23.651], [2.873, 5.767, 21.796], [2.626, 10.081, 19.296], [4.78, 1.321, 21.296], [9.95, 0.415, 23.938], [1.202, 9.801, 23.651], [2.948, 5.664, 23.937], [8.197, 4.551, 23.648], [5.691, 3.188, 21.229], [1.419, 8.876, 17.98], [4.467, 2.48, 17.148], [9.833, 8.116, 20.84], [8.305, 1.522, 20.028], [9.948, 1.783, 25.41], [1.197, 7.076, 23.453], [8.211, 4.447, 20.207], [5.894, 5.41, 17.509], [0.835, 6.25, 19.578], [6.144, 10.093, 14.058], [9.747, 6.094, 13.905], [7.881, 4.946, 17.8], [4.404, 6.282, 18.014], [0.357, 6.617, 16.857], [0.838, 4.818, 16.944], [9.555, 7.35, 15.328], [3.473, 7.226, 16.655], [10.596, 9.85, 13.771], [9.496, 9.822, 19.018], [6.925, 0.359, 15.978], [8.448, 5.963, 16.251], [5.9, 8.154, 13.79], [10.032, 1.444, 13.94], [2.176, 8.619, 20.607], [3.272, 0.946, 13.728], [2.662, 4.94, 17.443], [4.045, 9.897, 14.759], [0.795, 8.266, 14.931], [0.812, 1.998, 15.641], [3.546, 10.152, 17.523], [1.572, 10.683, 15.136], [4.13, 3.055, 12.613], [2.553, 9.155, 10.622], [2.674, 9.031, 16.216], [5.841, 8.761, 19.502], [7.41, 2.904, 17.405], [9.904, 0.966, 16.538], [8.496, 6.639, 19.028], [4.838, 6.882, 19.925], [5.974, 3.625, 13.43], [1.817, 0.184, 12.505], [6.984, 10.084, 18.841], [5.5, 7.983, 17.872], [5.397, 1.658, 14.392], [8.871, 8.828, 14.412], [6.035, 2.26, 16.274]]}, "run_times": ["melt and quench of 2 cells with the learned potential PET-MAD, 64 runs (183 atoms): 2,606 to 5,944 s each on 4 vCPUs (AMD EPYC, Intel Xeon).", "r²SCAN relaxation, 127 runs (183 atoms): 111 to 763 s each on 16 vCPUs (AMD EPYC, Intel Xeon).", "HSE06 single point, 4 runs (183 atoms): 611 to 882 s each on 16 vCPUs (AMD EPYC, Intel Xeon)."]}